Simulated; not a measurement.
{"formula": "Li2MnHfO4", "space_group": "I-4m2", "property": "band gap", "method": {"name": "HSE06, without phonons or spin–orbit coupling, but for the values that name the coupling", "program": "dft", "known_error": "In our tests on eight chalcogenides of divalent manganese, HSE06 missed the measured gap by 0.3 eV on average, and was about 1 eV too narrow in the one oxide."}, "notes": ["Whether the gap is direct is judged in the zone of the magnetic cell, which is twice as large as the crystal's primitive cell and folds its bands.", "Excitations within a partly filled d shell can absorb light far below this gap.", "That is with the moments along c, and is only an estimate, since a magnet's band edges may be other states in the two methods.", "The remaining notes are on the crystal's structure and ground state.", "r²SCAN+U can choose the wrong magnetic order, or give one to a crystal that really has none."], "values": {"band_gap_eV": 3.45, "gap_type": "direct", "least_direct_gap_eV": 3.45, "band_gap_with_spin_orbit_eV": 3.44, "sizes_of_the_largest_moments_within_atomic_spheres_μB": {"Mn": 4.16}}, "structure": {"cell": {"a": 4.204, "c": 9.423}, "sites": [["Li", "2a", 0, 0, 0], ["Li", "2c", 0, 0.5, 0.25], ["Mn", "2b", 0, 0, 0.5], ["Hf", "2d", 0, 0.5, 0.75], ["O", "4e", 0, 0, 0.2522], ["O", "4f", 0, 0.5, 0.5307]], "relaxed_in": "r²SCAN+U (U = 1.7 eV on Mn)", "starting_structure": "a calculated one from the Alexandria database"}, "ground_state": {"method": "r²SCAN+U", "program": "dft", "energy_above_hull_meV_per_atom": 21, "band_gap_eV": 2.46, "band_gap_with_spin_orbit_eV": 2.45, "magnetic_order": "antiferromagnetic"}, "notes_on_the_results": {"notes": ["The gap with spin–orbit coupling is HSE06's, less the 0.01 eV that the coupling takes from the gap in r²SCAN+U on this structure."]}, "run_times": {"this_property": ["HSE06 single point with band energies (16 atoms, 48 k-points, bands at 4 k-points, spin-polarised): 60 s on 16 vCPUs (Intel Xeon)."]}}